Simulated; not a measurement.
{"formula": "Sr5Sn3", "space_group": "I4/mcm", "property": "Raman spectrum", "method": {"name": "harmonic modes at Γ, from force constants by perturbation theory in r²SCAN", "program": "The DFT code, with our own scripts for the modes and their symmetries", "known_error": "In our tests on 8 metals, half of 23 measured Raman lines were met within 2.1%, but three were 13 to 15% off."}, "notes": ["The lines' areas aren't calculated.", "The k-points can move a metal's low modes far: in our tests a denser mesh raised one by half in one metal, and made a large imaginary one real in another.", "The values leave out spin–orbit coupling."], "caution": "Some of these results are doubtful; see the notes after them.", "structure": {"cell": {"a": 8.608, "c": 16.438}, "sites": [["Sr", "4c", 0, 0, 0], ["Sr", "16l", 0.1787, 0.6787, 0.1401], ["Sn", "4a", 0, 0, 0.25], ["Sn", "8h", 0.3803, 0.8803, 0]], "relaxed_in": "r²SCAN", "starting_structure": "a measured one from the Crystallography Open Database"}, "values": {"lines_allowed_by_symmetry": 13, "strongest_line_cm-1": null, "strongest_line_percent_of_area": null, "strongest_line_efficiency_1e-9_per_cm_per_sr": null, "total_efficiency_1e-9_per_cm_per_sr": null, "lines": [{"frequency_cm-1": 62, "symmetry": "Eg", "kinetic_energy_and_motion": "Sn 81%, Sr 19%"}, {"frequency_cm-1": 73, "symmetry": "B1g", "kinetic_energy_and_motion": "Sr 95%"}, {"frequency_cm-1": 79, "symmetry": "Eg", "kinetic_energy_and_motion": "Sr 56%, Sn 44%"}, {"frequency_cm-1": 81, "symmetry": "Eg", "kinetic_energy_and_motion": "Sr 69%, Sn 31%"}, {"frequency_cm-1": 90, "symmetry": "A1g", "kinetic_energy_and_motion": "Sr 93%"}, {"frequency_cm-1": 94, "symmetry": "B2g", "kinetic_energy_and_motion": "Sr 92%"}, {"frequency_cm-1": 97, "symmetry": "Eg", "kinetic_energy_and_motion": "Sr 63%, Sn 37%"}, {"frequency_cm-1": 99, "symmetry": "B1g", "kinetic_energy_and_motion": "Sn 95%"}, {"frequency_cm-1": 112, "symmetry": "Eg", "kinetic_energy_and_motion": "Sr 92%"}, {"frequency_cm-1": 115, "symmetry": "B2g", "kinetic_energy_and_motion": "Sr 99%"}, {"frequency_cm-1": 124, "symmetry": "A1g", "kinetic_energy_and_motion": "Sr 100%"}, {"frequency_cm-1": 164, "symmetry": "A1g", "kinetic_energy_and_motion": "Sn 93%"}, {"frequency_cm-1": 166, "symmetry": "B2g", "kinetic_energy_and_motion": "Sn 91%"}], "optical_modes_by_where_symmetry_allows_them": {"Raman": "3A1g + 2B1g + 3B2g + 5Eg", "infrared": "4A2u + 7Eu", "neither Raman nor infrared": "2A1u + 3A2g + 3B1u + B2u"}}, "ground_state": {"method": "r²SCAN", "program": "dft", "energy_above_hull_meV_per_atom": 4, "magnetic_order": "none"}, "notes_on_the_results": {"notes": ["In r²SCAN the crystal has no gap, so any laser would be in resonance.", "A separate calculation of its harmonic spectrum, by frozen waves, found no imaginary mode at its own wavevectors.", "The remaining notes are on the crystal's structure and ground state.", "The ground state's bands, in r²SCAN, touch or overlap only slightly, and that functional can close a real gap.", "Spin–orbit coupling takes the ground state's density of states at the Fermi level from 0.17 to 0.12 per eV per atom."]}, "run_times": {"this_property": ["r²SCAN DFPT Γ-point phonons with their ground state (16 atoms, 147 k-points): 22 min on 16 vCPUs (AMD EPYC)."]}}